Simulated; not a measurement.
{"material": "amorphous Sb₂₅Te₇₅", "family": "infrared chalcogenide glasses", "design": {"base": "Te", "second": "Sb", "second_percent": 25, "third": null, "third_percent": 0, "fourth": null, "fourth_percent": 0}, "nominal_atomic_percent": {"Sb": 25.0, "Te": 75.0}, "method": "One cell of this glass, which learned potentials quenched from the melt and DFT then relaxed. One cell's values scatter about the glass's. The melts were cooled under a load, which was chosen to bring six trial glasses near their measured densities. So fast a quench leaves more disorder than a real glass has, and the composition may really crystallise or unmix. VASP then calculated the cells in r²SCAN+rVV10 at one k-point, without spin. A cell counts as relaxed if no force is over 0.15 eV/Å. A learned potential proposes how the ions follow a strain or a field, and directions in which it slides are pinned. That can leave one cell's modulus a fifth too high. The moduli are Voigt's averages, an upper bound. Neighbours are counted within 0.4 Å of the sum of their covalent radii but not across four-membered rings, and their means are over the atoms. The mean bond length averages each kind of bond's median. The formation energy is from the elements' crystals and molecules, whose runs had their own cutoff and k-meshes, with no correction. The electrons' responses are plain r²SCAN's. The spectrum is of independent electrons on a finer mesh, with the empty bands raised by HSE06's shift. Tauc's line is fitted where α is 100,000 to 400,000 per cm. The index is at 1550 nm, from that spectrum alone. The index leaves out the defects' absorption, below the Tauc gap or under 0.25 eV in r²SCAN. A nearly gapless cell's index can be a fifth from the others'.", "check_against_measurements": {"summary": "Against measurements on chalcogenide films and glasses, this method's mean error, and its root-mean-square error in a change, were: density 3% low and 4% (32 cases, and 1 with no value); Young's modulus 14% low and 20% (32 cases); index 7% high and 11% (18 cases); dielectric constant κ 4% high and 24% (8 cases, and 2 with no value); Tauc gap 22% low and 29% (27 cases). Over amorphous materials of all sorts, they were 1% high and 2% for 50 bond lengths, and 1% high and 13% for 53 coordination numbers. Between like materials the Tauc gap did no better than predicting no change. There were too few cases to judge dielectric constant κ. No formation energy or thermal conductivity was compared.", "properties": {"density": {"bar": "met", "least_change_taken_as_resolved": "10%"}, "Young's modulus": {"bar": "missed, with an error in a change of 20%, against a bar of 13% and 44% for predicting no change", "least_change_taken_as_resolved": "22%"}, "refractive index": {"bar": "missed, with an error in a change of 11%, against a bar of 3.5% and 22% for predicting no change", "least_change_taken_as_resolved": "13%"}, "mean bond length": {"bar": "missed, with an error in a change of 2.7% among films, against a bar of 2% and 22% for predicting no change", "least_change_taken_as_resolved": "4%"}, "mean coordination number": {"bar": "missed, with an error in a change of 13% (15% among films), against a bar of 10% and 69% for predicting no change", "least_change_taken_as_resolved": "17%"}}, "failed": {"Tauc gap, between like materials": "an error in a change of 29%, against a bar of 9% and 24% for predicting no change"}}, "atoms_in_the_cell": {"Sb": 24, "Te": 73}, "density_g_per_cm3": 5.873, "youngs_modulus_gpa": 20.361, "mean_coordination": 2.309, "mean_bond_length_angstrom": 2.869, "formation_energy_ev_per_atom": 0.05, "bulk_modulus_gpa": 17.662, "shear_modulus_gpa": 7.784, "failures": [], "structure_from_the_learned_potential": {"cubic_cell_side_angstrom": 14.876, "positions_angstrom": {"Sb": [[0.879, 8.04, 0.742], [1.365, 5.664, 4.158], [13.747, 3.331, 14.138], [4.747, 13.996, 12.659], [4.278, 0.281, 8.519], [11.269, 5.521, 11.549], [4.858, 7.006, 2.881], [2.016, 10.852, 12.501], [11.626, 6.976, 1.254], [5.711, 6.323, 7.603], [2.705, 2.174, 11.385], [10.568, 11.828, 9.983], [10.854, 9.4, 5.627], [1.81, 7.413, 8.71], [8.928, 12.986, 5.555], [10.073, 1.647, 5.835], [9.453, 3.439, 14.761], [7.494, 2.102, 3.449], [8.592, 12.712, 0.718], [4.755, 13.448, 3.518], [0.474, 14.374, 12.943], [6.427, 13.232, 8.252], [3.141, 1.627, 4.137], [12.948, 13.679, 5.487]], "Te": [[12.474, 13.634, 11.302], [8.98, 1.617, 10.493], [2.63, 11.446, 7.778], [10.094, 7.217, 7.617], [5.143, 11.337, 6.617], [10.084, 9.411, 11.44], [2.439, 8.136, 13.279], [4.428, 11.732, 14.413], [14.451, 12.392, 9.214], [11.839, 3.868, 1.414], [7.903, 10.797, 13.548], [8.829, 6.067, 13.81], [7.421, 7.855, 9.298], [6.15, 1.62, 10.608], [0.754, 5.18, 7.308], [3.422, 9.417, 2.314], [11.91, 0.997, 3.741], [14.261, 10.598, 3.427], [5.496, 7.784, 11.397], [14.522, 3.393, 3.93], [12.414, 4.927, 5.856], [7.429, 2.969, 7.484], [13.418, 4.79, 9.796], [3.738, 7.792, 6.228], [1.815, 9.843, 4.578], [5.17, 1.022, 2.052], [8.728, 10.618, 7.088], [0.135, 11.431, 14.684], [2.823, 3.227, 8.488], [10.148, 4.317, 4.256], [6.632, 8.434, 4.738], [5.807, 1.009, 6.126], [14.742, 9.955, 10.62], [10.647, 14.157, 7.533], [12.795, 10.257, 13.357], [9.228, 7.888, 3.811], [9.475, 0.662, 1.925], [10.894, 11.941, 3.844], [11.455, 2.84, 12.477], [2.243, 13.98, 6.444], [11.877, 8.391, 9.421], [11.185, 14.461, 13.758], [7.831, 5.11, 5.788], [14.801, 1.815, 11.312], [8.693, 13.373, 11.388], [4.161, 5.395, 9.814], [3.804, 4.263, 4.768], [0.35, 6.421, 11.138], [3.957, 9.871, 10.203], [2.798, 0.827, 14.116], [5.793, 7.943, 0.375], [6.248, 11.745, 10.679], [1.178, 1.924, 2.093], [6.992, 4.47, 12.387], [11.487, 9.979, 0.926], [13.53, 6.61, 14.063], [6.829, 11.75, 2.783], [12.098, 2.615, 7.536], [7.359, 0.127, 14.559], [13.49, 0.468, 0.213], [14.806, 0.487, 7.211], [4.995, 3.94, 14.325], [2.608, 13.589, 10.782], [7.536, 4.459, 1.961], [2.711, 12.835, 1.517], [13.744, 11.109, 6.766], [2.111, 5.583, 1.376], [2.743, 4.656, 12.772], [13.109, 7.325, 3.648], [9.138, 4.454, 9.864], [14.364, 7.891, 7.086], [8.361, 9.13, 0.859], [14.833, 13.329, 3.245]]}}, "structure_relaxed_by_dft": {"cubic_cell_side_angstrom": 15.125, "positions_angstrom": {"Sb": [[1.1, 8.666, 1.119], [1.567, 5.701, 4.174], [13.977, 3.025, 14.165], [5.052, 14.151, 12.735], [4.419, 0.392, 8.64], [11.495, 5.281, 11.673], [4.681, 7.619, 3.081], [1.999, 10.928, 12.69], [11.425, 7.613, 1.61], [5.77, 6.41, 7.586], [2.803, 2.401, 11.551], [10.82, 11.931, 10.277], [10.767, 9.256, 5.949], [1.766, 7.378, 8.959], [8.995, 12.988, 5.756], [10.308, 1.615, 5.944], [9.686, 3.71, 15.059], [7.827, 2.303, 3.467], [8.69, 13.098, 0.656], [4.859, 13.89, 3.335], [0.878, 14.565, 12.992], [6.492, 13.498, 8.467], [3.389, 1.848, 4.035], [13.222, 13.791, 5.561]], "Te": [[12.928, 13.409, 11.705], [9.151, 1.407, 10.655], [2.574, 11.751, 7.66], [10.212, 7.103, 7.89], [5.172, 11.839, 6.601], [10.196, 9.524, 11.698], [2.328, 8.317, 13.72], [4.474, 11.982, 14.615], [14.936, 12.503, 9.263], [12.195, 4.436, 1.158], [8.085, 11.058, 13.825], [8.96, 6.163, 13.73], [7.412, 7.731, 9.522], [6.356, 1.578, 10.759], [0.789, 5.214, 7.407], [3.213, 10.032, 2.638], [12.022, 0.964, 3.663], [14.34, 10.456, 3.577], [5.392, 7.807, 11.508], [15.056, 3.359, 3.886], [12.676, 4.952, 5.793], [7.634, 3.112, 7.512], [13.716, 4.65, 9.95], [3.831, 8.288, 6.829], [1.269, 9.224, 5.018], [5.485, 1.28, 2.036], [8.8, 10.73, 7.462], [0.102, 11.533, 14.985], [2.801, 3.298, 8.272], [10.469, 4.48, 4.129], [6.502, 8.941, 5.005], [6.017, 1.133, 6.256], [0.016, 10.031, 10.677], [10.635, 14.428, 7.579], [13.103, 10.071, 13.864], [8.97, 7.983, 4.065], [9.779, 0.837, 1.896], [11.044, 11.991, 4.114], [11.593, 2.566, 12.716], [2.457, 14.295, 6.512], [11.882, 8.178, 9.858], [11.604, 14.396, 14.062], [8.231, 5.279, 5.751], [0.009, 1.726, 11.509], [8.861, 13.479, 11.578], [4.18, 5.351, 9.74], [4.149, 4.521, 4.48], [0.089, 6.467, 11.427], [4.024, 10.031, 10.465], [3.118, 0.947, 14.088], [6.034, 7.623, 0.591], [6.307, 11.847, 10.844], [1.536, 2.206, 1.901], [7.121, 4.446, 12.479], [11.585, 10.519, 1.13], [13.299, 7.227, 14.607], [6.817, 12.059, 2.608], [12.398, 2.627, 7.482], [7.408, 0.131, 14.588], [13.809, 0.399, 0.238], [0.045, 0.345, 7.23], [5.018, 4.092, 14.388], [2.714, 13.749, 10.84], [7.703, 4.621, 1.904], [2.863, 13.373, 1.248], [13.228, 11.407, 7.312], [2.256, 6.027, 1.409], [2.696, 4.821, 12.963], [13.035, 7.573, 3.921], [9.386, 4.229, 10.02], [14.678, 8.233, 7.172], [8.259, 9.26, 0.847], [0.11, 13.151, 3.629]]}}, "run_times": ["melt and quench on a learned NEP in LAMMPS, and an anneal on PET-MAD-S 1.6, 6 runs (97 to 103 atoms): 629 to 1,347 s each on 4 vCPUs (AMD EPYC, Intel Xeon).", "r²SCAN+rVV10 relaxation in VASP, 6 runs (97 to 103 atoms): 1,426 to 3,064 s each on 16 vCPUs (AMD EPYC, Intel Xeon).", "a step, with no result, 4 runs: 77 to 140 s each on 16 vCPUs (AMD EPYC, Intel Xeon).", "r²SCAN+rVV10 elastic constants in VASP, 6 runs (97 to 103 atoms): 945 to 2,142 s each on 16 vCPUs (AMD EPYC, Intel Xeon).", "HSE06 levels in VASP, 4 runs (97 to 103 atoms): 137 to 245 s each on 16 vCPUs (AMD EPYC, Intel Xeon).", "r²SCAN optical spectrum in VASP, 4 runs (97 to 103 atoms): 428 to 516 s each on 16 vCPUs (Intel Xeon)."]}